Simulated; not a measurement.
{"formula": "ZrCoGe", "space_group": "P-62m", "property": "magnetic ground state among collinear orders", "method": {"name": "r²SCAN", "program": "dft", "known_error": "On metals of V to Ni other than oxides and halides in our tests, it told rightly whether a magnet has a net moment or is an antiferromagnet in 82 of 96, made strong magnets' net moments 14% too large on average, and gave moments to 13 of 22 that have no magnetic order. Its competing phases and elements may have used any of our builds. Put on one zero, their energies agreed within 0.13 meV per atom in nine of ten, but about one magnetic run in fifty ended in another state."}, "notes": ["The moments are spins alone, and a site's is that within a sphere whose radius is about 0.4 of its atom's shortest bond.", "r²SCAN puts the magnetic metals Cr, Fe and Co too low in energy beside many of their compounds, so one that has been made can seem unstable, most of all where that element is among its competing phases.", "Plain r²SCAN's moments in the antiferromagnetic metals that we tested were about right where the measured ones are large, but 1 to 2 μB too high where those are about 2 μB or less. Plain r²SCAN also gives moments, small or large, to many metals that have no magnetic order."], "caution": "Some of these results are doubtful; see the notes after them.", "values": {"magnetic_order": "antiferromagnetic", "kind_of_order_is_decided_in_this_method": true, "net_moment_μB_per_formula_unit": 0.0, "site_moments_μB": {"Co": [1.4, -1.4]}, "list_of_orders": [{"order": "the ground state's order (spins opposed in none of the Co–Co pairs at 2.86 Å, all at 3.70 Å and none at 4.42 Å)", "energy_meV_per_magnetic_atom": -29}, {"order": "spins opposed in none of the Co–Co pairs at 2.86 Å, none at 3.70 Å and 2/3 at 4.42 Å", "energy_meV_per_magnetic_atom": -17.7}, {"order": "spins opposed in none of the Co–Co pairs at 2.86 Å, all at 3.70 Å and 2/3 at 4.42 Å", "energy_meV_per_magnetic_atom": -12.8}, {"order": "parallel spins", "energy_meV_per_magnetic_atom": 0}]}, "structure": {"cell": {"a": 6.579, "c": 3.758}, "sites": [["Zr", "3f", 0.4135, 0, 0], ["Co", "3g", 0.7551, 0, 0.5], ["Ge", "1a", 0, 0, 0], ["Ge", "2d", "1/3", "2/3", 0.5]], "relaxed_in": "r²SCAN", "starting_structure": "a calculated one from the Alexandria database"}, "ground_state": {"method": "r²SCAN", "program": "dft", "energy_above_hull_meV_per_atom": 12}, "notes_on_the_results": {"notes": ["By their coarse meshes of k-points, the list's energies can be several meV off.", "The crystal lies 12 meV per atom above another structure of this formula, one from the Materials Project in space group Pnma.", "Spins are parallel out to 2.79 Å, and opposed in all of the Co–Co pairs at 3.76 Å and in none at 4.39 Å. The spins form alternating (001) layers, 3.8 Å apart.", "This is the lowest state found from ten collinear starts. The list's distances and energies, per Co, are from rougher runs with fewer k-points, on the structure relaxed from parallel spins. With the two compared states relaxed and with the full k-points, this state lies 41 meV per Co below parallel spins. The list leaves out further states, from +43 up."]}}